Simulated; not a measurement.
{"formula": "ZrTiO4", "space_group": "P2/c", "property": "orbital make-up of the electronic states", "method": {"name": "r²SCAN, with Löwdin's projections of the states", "program": "our DFT code", "known_error": "In our tests on 61 crystals, our DFT code and VASP agreed within 0.05 eV on a centre and 1 point on a share nine times in ten, but another choice of orbitals often changes a share by 10 to 60% of itself, and typically moves a centre by 0.1 eV, or by 0.3 for an early metal's d and 0.7 for a metal's p."}, "notes": ["Our DFT code projects the states on free atoms' orbitals, made orthogonal by Löwdin's method, and our own script averages over energy, so counts and shares are approximate.", "A shell's centre is the mean energy of the middle 80% of its filled states, over all its element's atoms, and its marks are the means around their 10% and 90% points. Its count includes its share of the bonds, so a formally empty shell has one too.", "What a shell has below the lowest energy that is counted, as in the 2s bands of N, O and F, is left out, so its count can be short.", "Energies are from the valence-band top, and states are counted down to −12 eV. A shell may have gaps between its marks, so its centre is a mean and needn't be a level. Weight in a distant band can pull a mark far out, and the centre too.", "The shares of the highest filled and the lowest empty state are means over any states that are degenerate with them. Those within 0.3 eV can differ, since a flatter band nearby can outweigh that state.", "The rest of the states lies in shells that aren't named, such as most elements' outer s, or in no orbital, as between the atoms. Most metals' empty p shells aren't projected on, so their neighbours' counts and shares take in part of that weight.", "The remaining notes are on the crystal's structure and ground state.", "In a wide-gap oxide of Ti, V, Nb, Ta, Mo or W, the gap in r²SCAN is typically 0 to 15% below the measured edge of absorption, by our tests."], "values": {"filled_shells": {"Zr 4d": {"electrons_per_atom": 1.7, "centre_eV": -3.27, "lower_mark_eV": -4.6, "upper_mark_eV": -1.1}, "Ti 3d": {"electrons_per_atom": 1.9, "centre_eV": -3.1, "lower_mark_eV": -4.5, "upper_mark_eV": -1.1}, "O 2p": {"electrons_per_atom": 4.9, "centre_eV": -2.31, "lower_mark_eV": -4.4, "upper_mark_eV": -0.5}}, "shares_within_0.3_eV_of_the_valence_band_top_percent": {"O 2p": 94, "Ti 3d": 2, "Zr 4d": 2, "the rest": 2}, "shares_within_0.3_eV_of_the_conduction_band_bottom_percent": {"Ti 3d": 80, "Zr 4d": 11, "O 2p": 7, "the rest": 2}, "shares_of_the_highest_filled_state_percent": {"O 2p": 97, "Ti 3d": 1, "the rest": 2}, "shares_of_the_lowest_empty_state_percent": {"Ti 3d": 77, "Zr 4d": 17, "O 2p": 4, "the rest": 1}}, "structure": {"cell": {"a": 4.9, "b": 5.188, "c": 5.046, "beta": 97.33}, "sites": [["Zr", "2e", 0, 0.2369, 0.25], ["Ti", "2f", 0.5, 0.6947, 0.25], ["O", "4g", 0.239, 0.0778, 0.5913], ["O", "4g", 0.256, 0.4354, 0.9944]], "relaxed_in": "r²SCAN", "starting_structure": "a calculated one from the Alexandria database"}, "ground_state": {"method": "r²SCAN", "program": "our DFT code", "energy_above_hull_meV_per_atom": 5, "magnetic_order": "none"}, "run_times": {"this_property": ["Our DFT code, r²SCAN single point with density of states (12 atoms, 5×5×5 k-mesh, 1,452-point k-mesh for the density of states): 12 s on 16 vCPUs (AMD EPYC)."]}}